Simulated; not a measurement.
{"formula": "CaMn2P2", "space_group": "P-3m1", "property": "magnetic ordering temperature, exchange couplings and magnons", "method": {"name": "r²SCAN linear response, with a classical Monte Carlo", "program": "The DFT code and UppASD 6.0.2"}, "notes": ["These values belong to the calculated collinear order, which may well not be the real one, and another order would have others.", "The spins are turned slightly, with all the electrons free to relax, and the energy is mapped on E = −Σ J e·e over pairs of unit vectors, so a positive J favours parallel spins.", "The model leaves out anisotropy, which can hold a collinear order against a small gain.", "The Curie–Weiss temperature is much rougher than an ordering temperature, and can have the wrong sign where couplings compete.", "A coupling's neighbours are the number of such pairs that an atom of its first site has, on average.", "With the same couplings, quantum spins S would have mean-field and Curie–Weiss temperatures (S + 1)/S times as large as these classical ones.", "The remaining notes are on the crystal's structure and ground state.", "r²SCAN can choose the wrong magnetic order, or give one to a crystal that really has none."], "caution": "Some of these results are doubtful; see the notes after them.", "values": {"neel_temperature_K": null, "mean_field_temperature_K": null, "curie_weiss_temperature_K": -2050, "model_keeps_the_order": false, "magnon_bandwidth_meV": null, "mean_spins_with_what_they_induce_μB": {"Mn": 4.43}, "chief_couplings": [{"pair": "Mn–Mn", "distance_Å": 2.91, "neighbours": 3, "spins": "67% opposed", "J_meV": {"from": -126.2, "to": -84.7}}, {"pair": "Mn–Mn", "distance_Å": 4.05, "neighbours": 2, "spins": "opposed", "J_meV": -39.5}, {"pair": "Mn–Mn", "distance_Å": 4.05, "neighbours": 4, "spins": "half opposed", "J_meV": -25.9}, {"pair": "Mn–Mn", "distance_Å": 4.98, "neighbours": 1, "spins": "opposed", "J_meV": 3.8}, {"pair": "Mn–Mn", "distance_Å": 4.98, "neighbours": 2, "spins": "parallel", "J_meV": -2.1}, {"pair": "Mn–Mn", "distance_Å": 5.62, "neighbours": 1, "spins": "opposed", "J_meV": -6.3}, {"pair": "Mn–Mn", "distance_Å": 5.62, "neighbours": 2, "spins": "parallel", "J_meV": -2.8}, {"pair": "Mn–Mn", "distance_Å": 6.93, "neighbours": 3, "spins": "67% opposed", "J_meV": -3.9}]}, "structure": {"cell": {"a": 4.05, "c": 6.836}, "sites": [["Ca", "1a", 0, 0, 0], ["Mn", "2d", "1/3", "2/3", 0.3737], ["P", "2d", "1/3", "2/3", 0.734]], "relaxed_in": "r²SCAN", "starting_structure": "a calculated one from the Materials Project"}, "measured": ["The measured magnetic order is antiferromagnetic, in a cycloid with k = (1/6, 1/6, 0), at 6 K, by neutron diffraction, on a single crystal (Islam et al., arXiv:2205.04492, 2022).", "The measured Néel temperature is 69.8 K, by magnetic susceptibility and heat capacity, on a single crystal (Sangeetha et al., arXiv:2105.02394, 2021).", "A real order can be non-collinear, or repeat over a longer distance than any of the few arrangements that are calculated."], "ground_state": {"method": "r²SCAN", "program": "dft", "energy_above_hull_meV_per_atom": 0, "magnetic_order": "antiferromagnetic"}, "notes_on_the_results": {"notes": ["In this calculation it is an insulator.", "All of one atom's couplings add up to: Mn +140 meV. In such a sum each counts as positive where it favours this order. The model fades them out between 7 and 14 Å, and each sum is of the faded ones, though the chief couplings are given whole. Pairs that the crystal's symmetry relates have different couplings in this order, which no Heisenberg model on a rigid lattice would give. One cause may be that the order strains the cell, so that the pairs' lengths differ from those listed by up to 0.05 Å. The couplings are therefore averaged, and then add up to: Mn +164 meV. In the model, parallel spins lie 347 meV per spin above this order, with the structure held.", "Cooled in UppASD, the model ends in a spiral or canted state, 11 meV per spin below this order. That gain is 12.2% of the cooled state's energy. In that state the Mn–Mn pairs at 2.91 Å that are parallel in this order have a mean cosine of −0.46, and the Mn–Mn pairs at 4.05 Å that are opposed in this order have a mean cosine of −0.09. That is for the averaged couplings. With those that were calculated, a small turn lowers this order's energy markedly, so a canted state or another order may lie lower.", "In a classical Monte Carlo (UppASD) the cooled state orders at 92 K, against 721 K in mean field. Since that state isn't the collinear order that was calculated, neither of its temperatures is given as a value. Couplings from small turns may not hold so far from the calculated order, so they suggest only that turning some spins would lower it. Many other orders have almost the same energy, and the order in which the simulated sample began may only be frozen in, so the Monte Carlo's figure is an upper bound.", "The response is on a k-mesh of 80 points, with a smearing of 0.05 eV.", "For Cr, Mn, Fe and Ni, r²SCAN's couplings are usually too strong (judging by Alaei et al., arXiv:2504.15764). Classical spins order too low, which partly hides that in the temperature.", "The remaining notes are on the crystal's structure and ground state.", "In its magnetic order, a distortion strains the crystal by up to 0.3% and shifts atoms by up to 0.03 Å, which is averaged out in the structure that is given.", "Without a U, the gap in r²SCAN of a compound with moments on an open d shell can be several times too narrow."]}, "run_times": {"this_property": ["r²SCAN single point (20 atoms, 48 k-points, spin-polarised, light settings): 8 s on 16 vCPUs (AMD EPYC).", "r²SCAN single point with exchange couplings (20 atoms, 80 k-points, spin-polarised): 4.1 min on 16 vCPUs (Intel Xeon).", "UppASD, classical Heisenberg Monte Carlo temperature scan with the model's ground state (8 spins and 932 couplings per cell, supercells of some thousands of spins): 2.3 min on 2 vCPUs (AMD EPYC).", "Together these used 72 vCPU-minutes."]}}